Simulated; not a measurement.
{"formula": "FeTaSe2", "space_group": "P2_1/c", "property": "magnetic ground state among collinear orders", "method": {"name": "r²SCAN+rVV10", "program": "dft", "known_error": "On metals of V to Ni other than oxides and halides in our tests, it told rightly whether a magnet has a net moment or is an antiferromagnet in 82 of 96, made strong magnets' net moments 14% too large on average, and gave moments to 13 of 22 that have no magnetic order. Its competing phases and elements may have used any of our builds. Put on one zero, their energies agreed within 0.13 meV per atom in nine of ten, but about one magnetic run in fifty ended in another state."}, "notes": ["The moments are spins alone, and a site's is that within a sphere whose radius is about 0.4 of its atom's shortest bond.", "The values with spin–orbit coupling rest on a further run, with no atom moved and the spins started along c. All the others leave it out.", "Plain r²SCAN's moments in the antiferromagnetic metals that we tested were about right where the measured ones are large, but 1 to 2 μB too high where those are about 2 μB or less. Plain r²SCAN also gives moments, small or large, to many metals that have no magnetic order.", "r²SCAN puts the magnetic metals Cr, Fe and Co too low in energy beside many of their compounds, so this crystal's energy above the hull may be too high."], "caution": "Some of these results are doubtful; see the notes after them.", "structure": {"cell": {"a": 7.554, "b": 6.097, "c": 7.866, "beta": 117.56}, "sites": [["Fe", "4e", 0.1191, 0.14, 0.0649], ["Ta", "4e", 0.0293, 0.5329, 0.8303], ["Se", "4e", 0.2254, 0.7521, 0.6523], ["Se", "4e", 0.3077, 0.238, 0.8972]], "relaxed_in": "r²SCAN+rVV10", "starting_structure": "a calculated one from the Alexandria database"}, "values": {"magnetic_order": "antiferromagnetic", "kind_of_order_is_decided_in_this_method": false, "net_moment_μB_per_formula_unit": 0.0, "site_moments_μB": {"Fe": [2.39, -2.39], "Ta": [0.25, -0.25]}, "with_spin_orbit": {"sizes_of_spin_moments_μB": {"Fe": 2.39, "Ta": 0.25}}, "without_it_on_the_same_k_points": {"sizes_of_spin_moments_μB": {"Fe": 2.39, "Ta": 0.26}}, "list_of_orders": [{"order": "the ground state's order (spins opposed in none of the Fe–Fe pairs at 2.34 Å, none at 4.15 Å, all at 5.95 Å and all at 6.53 Å)", "energy_meV_per_magnetic_atom": -1.4}, {"order": "parallel spins on Fe with Ta opposed", "energy_meV_per_magnetic_atom": 0}, {"order": "spins opposed in none of the Fe–Fe pairs at 2.34 Å, half at 4.15 Å, half at 5.95 Å and all at 6.53 Å", "energy_meV_per_magnetic_atom": 50}, {"order": "spins opposed in none of the Fe–Fe pairs at 2.34 Å, half at 4.15 Å, half at 5.95 Å and none at 6.53 Å", "energy_meV_per_magnetic_atom": 50}, {"order": "spins opposed in all of the Fe–Fe pairs at 2.34 Å, none at 4.15 Å, all at 5.95 Å and all at 6.53 Å", "energy_meV_per_magnetic_atom": 249}]}, "ground_state": {"method": "r²SCAN+rVV10", "program": "dft", "energy_above_hull_meV_per_atom": 165}, "notes_on_the_results": {"notes": ["By their coarse meshes of k-points, the list's energies can be several meV off.", "The magnetic order is undecided, since the lowest states are too close to rank with confidence. One of them has a net moment of 2.0 μB per formula unit, and the values are for another. Spins are parallel out to 5.37 Å, and opposed in all of the Fe–Fe pairs at 5.95 Å and in none at 6.10 Å. The spins form (100) layers 1.6 to 5.1 Å apart, two up and two down.", "This is the lowest state found from 25 collinear starts. The list's distances and energies, per Fe, are from rougher runs with fewer k-points, on the structure relaxed from parallel spins. With the two compared states relaxed and with the full k-points, this state lies 0.9 meV per Fe below the state whose large Fe spins are parallel. The list leaves out further states, from +62 up.", "The ground state's bands, in r²SCAN+rVV10, touch or overlap only slightly, and that functional can close a real gap."]}}